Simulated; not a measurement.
{"formula": "Ta3N5", "space_group": "Cmcm", "property": "point defect", "of": {"defect": "F on N's site", "site": ["N", "8f", 0, 0.047, 0.1188]}, "method": {"name": "DD-RSH-CAM supercell at one k-point, with the atoms relaxed from where r²SCAN left them after a search in PBEsol, and corrected for its size, with r²SCAN's changes of energy in a larger supercell of 160 atoms", "program": "VASP 6.6.1, with our DFT code for the band gap and the permittivities, and pydefect 0.10.1 for the correction", "known_error": "This sort of defect wasn't checked systematically, but donors' levels deeper than 0.1 eV were 0.4 eV from measured ones on average, and anion vacancies' 0.2 eV; those tests had no larger supercell and no relaxation in the hybrid. This method failed a later check on impurities of many sorts, though it would have passed without the cases in Ge. It missed 6 of 24 measured levels, and we allowed at most a fifth. With each missed one put at a band edge, it was off by 19% of the gap on average, and a guess of mid-gap by 28%. That leaves out 82 more, which it hadn't settled or hadn't been run for. Of the 17 in hosts other than Ge it missed 3, and was off by 14%, against that guess's 25%."}, "notes": ["Only the nearest neighbours are listed, so longer bonds may be left out. An element's sites are numbered in the order in which the structure lists them.", "A shallow level's depth isn't the hybrid's own, since the model takes its mass and permittivity from the study in r²SCAN.", "The remaining notes are on the crystal's structure and ground state.", "The gap in r²SCAN is typically 20 to 30% too narrow, by our tests."], "caution": "Some of these results are doubtful; see the notes after them.", "structure": {"cell": {"a": 3.873, "b": 10.26, "c": 10.296}, "sites": [["Ta", "4c", 0, 0.1968, 0.25], ["Ta", "8f", 0, 0.1334, 0.56], ["N", "4c", 0, 0.7631, 0.25], ["N", "8f", 0, 0.047, 0.1188], ["N", "8f", 0, 0.3079, 0.0741]], "relaxed_in": "r²SCAN", "starting_structure": "a measured one from the Crystallography Open Database"}, "values": {"host_band_gap_eV": 2.35, "stable_charges": [2, 1, 0], "further_charges_may_be_stable": true, "transition_levels": [{"charges": "+2/+1", "above_valence_band_eV": 2.34, "below_conduction_band_eV": 0.01, "kind": "shallow donor"}, {"charges": "+1/0", "above_valence_band_eV": 2.35, "below_conduction_band_eV": 0.0, "kind": "shallow donor"}]}, "ground_state": {"method": "r²SCAN", "program": "our DFT code", "energy_above_hull_meV_per_atom": 0, "magnetic_order": "none"}, "notes_on_the_results": {"notes": ["Charges from +2 to 0 were calculated, in a supercell of 80 atoms whose images lie 10.3 Å apart. There, at one mean-value k-point, away from Γ, VASP relaxed 36 defect structures with PBEsol, and then, with r²SCAN, the best at each charge that the defect held. A relaxation stops, often at its first step in the second functional, once it is predicted to gain under 4 meV more in the first or 8 meV in the second, and that gain is counted. One that runs out of steps may have up to 50 meV left. The size correction (after Kumagai and Oba) uses a static permittivity of 33 to 56 by axis. Each of three sites of N had its own search through the charges. The numbers here are for the site N2, on which the defect costs least in r²SCAN, to within 0.05 eV, at a charge of +2.", "VASP then relaxed the perfect cell and two of the defect's structures in DD-RSH-CAM, on the same lattice. The perfect cell's atoms moved by up to 0.01 Å, which gained 0.04 eV, and the defect's structures were given the same moves beforehand. The valence-band top is the perfect cell's highest level, moved by r²SCAN's step from its k-point to the true top. The gap of 2.35 eV is DD-RSH-CAM's by our DFT code on r²SCAN's structure, plus the 0.01 eV by which relaxing widened it at the cell's k-point. These values leave out spin–orbit coupling, which hardly changes the ground state's gap. DD-RSH-CAM's share of exact exchange falls from 100% at short range to 11% at long range, which is the inverse of the crystal's electronic permittivity, and is half way between at 0.3 Å. Where a band edge is made of d levels whose shell isn't full, DD-RSH-CAM's gap can be far too wide: by 1 to 3 eV in the monoxides from MnO to NiO (Liu et al., 2020, J. Phys.: Condens. Matter 32, 015502). In our tests it is 0.7 eV too wide in TiO₂, whose shell is empty, and in LiCoO₂, whose cobalt has no moment, it is 6.5 eV where HSE06 gives 4.2.", "With r²SCAN, VASP also relaxed the states that are stable or nearly so in a larger supercell, of 160 atoms whose images lie 12.9 Å apart, and corrected them likewise. That changed their energies by −0.05 eV at +2. DD-RSH-CAM wasn't run in that cell, and its energies at those charges are given the same changes.", "As the Fermi level rises through the gap, the defect's charge goes from +2 to +1, then 0. (+2/+1) is shallow: no deeper state of its electron was found, and a hydrogen-like model with a calculated band mass of 0.46 free-electron masses binds it by roughly 0.014 eV. (+1/0) is shallow: no deeper state of its electron was found, and a hydrogen-like model with a calculated band mass of 0.46 free-electron masses binds it by under 0.01 eV. No negative state was found to be stable in the gap.", "Counting from the valence-band top, the study from r²SCAN's energies, in HSE06's gap of 2.2 eV, has (+2/+1) shallow, about 0.014 eV from the conduction-band bottom by a hydrogen-like model; (+1/0) shallow, under 0.01 eV from the conduction-band bottom by a hydrogen-like model.", "At a charge of +2, it has 3 Ta at 2.16 to 2.31 Å and 2 N at 2.55 to 2.60 Å, where N had 3 Ta at 1.94 to 2.05 Å and 2 N at 2.61 to 2.71 Å.", "In DD-RSH-CAM some of the charge is in a band at a charge of +1, so that state is left out.", "The defect's own relaxation in DD-RSH-CAM gained 0.02 eV at +2.", "No run was made at a negative charge, since the search stops where PBEsol shows no level of the defect's own for more electrons, so such a state isn't ruled out.", "The levels on the other sites are only for information, and are from r²SCAN's energies in the first supercell, counted from HSE06's valence-band top. On N3 it costs 0.22 eV more in mid-gap, and has (+2/+1) shallow, about 0.014 eV from the conduction-band bottom by a hydrogen-like model; (+1/0) shallow, under 0.01 eV from the conduction-band bottom by a hydrogen-like model. On N1 it costs 0.43 eV more in mid-gap, and has (+2/+1) shallow, about 0.014 eV from the conduction-band bottom by a hydrogen-like model; (+1/0) shallow, under 0.01 eV from the conduction-band bottom by a hydrogen-like model.", "These further numbers aren't settled. A state at a charge of +1 isn't counted, since some of the charge is in a band. If it is counted, then by DD-RSH-CAM's own states, at +2 and +1, (+2/+1) lies 0.15 eV inside the conduction band. The energy of so spread an electron depends on the cell. At its one k-point, the perfect crystal's lowest empty level lies 0.45 eV above the conduction-band bottom, and the electron gains up to 0.19 eV by exchange with itself.", "The functionals r²SCAN, HSE06 and DD-RSH-CAM agree that this defect can turn positive (a donor level), and that it is stable at a charge of +2, +1 and 0. A level counts here however deep it is, and needn't dope the crystal. Further charges may be stable in each. Of the levels that can be compared, (+2/+1) differs most: r²SCAN, HSE06 and DD-RSH-CAM make it shallow by the same hydrogen-like model, and differ by 1% of the gap. These results aren't independent: each hybrid starts from r²SCAN's structures and spins and tries no other charge, and r²SCAN takes HSE06's band edges."]}, "run_times": {"this_property": ["Our DFT code, r²SCAN DFPT permittivity and Born charges with their ground state (16 atoms, 80 k-points, further k-points of its own for the field's response): 34 s on 16 vCPUs (Intel Xeon).", "Our DFT code, RPA@r²SCAN dielectric matrix at one q-point with its ground state (16 atoms, 3 k-points, 853 empty bands, 150 eV screening cutoff): 14 s on 16 vCPUs (AMD EPYC).", "Our DFT code, DD-RSH-CAM single point (16 atoms, 81 k-points): 90 s on 16 vCPUs (Intel Xeon).", "Our DFT code, DD-RSH-CAM's screened stand-in single point with band energies (16 atoms, 81 k-points, bands at 10 k-points): 2.2 min on 16 vCPUs (AMD EPYC).", "Our DFT code, r²SCAN single point (16 atoms, 48 k-points): 7 s on 4 vCPUs (AMD EPYC).", "Our DFT code, HSE06 single point with band energies (16 atoms, 81 k-points, bands at 10 k-points): 2.4 min on 16 vCPUs (AMD EPYC).", "Our DFT code, r²SCAN single point with band energies (16 atoms, 96 k-points, bands at 4 k-points): 10 s on 4 vCPUs (AMD EPYC).", "Our DFT code, r²SCAN DFPT Γ-point phonons, permittivity and Born charges with their ground state (16 atoms, 80 k-points, further k-points of its own for the field's response): 58 s on 16 vCPUs (Intel Xeon).", "pydefect, finite-size charge corrections, 26 runs: 2 to 3 s each on 4 vCPUs, summing to 59 s.", "Its runs, timed or not, include those on the perfect crystal, and the semilocal search for the defect's structures."]}}